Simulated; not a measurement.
{"formula": "Sc5Sn2", "space_group": "C2/c", "property": "magnetic ground state among collinear orders", "method": {"name": "r²SCAN", "program": "dft", "known_error": "On metals with no moment on V to Ni or in an f shell in our tests, it told rightly whether a magnet has a net moment or is an antiferromagnet in 4 of 7, gave moments to 7 of 18 that have no magnetic order, and made weak magnets' moments several times too large. Its competing phases and elements may have used any of our builds. Put on one zero, their energies agreed within 0.13 meV per atom in nine of ten, but about one magnetic run in fifty ended in another state."}, "notes": ["The moments are spins alone, and a site's is that within a sphere whose radius is about 0.4 of its atom's shortest bond.", "A label such as Sc1 counts that element's sites, in the structure's order.", "The values with spin–orbit coupling rest on a further run, with no atom moved and the spins started along c. All the others leave it out."], "caution": "Some of these results are doubtful; see the notes after them.", "structure": {"cell": {"a": 14.782, "b": 5.438, "c": 8.172, "beta": 96.24}, "sites": [["Sc", "4e", 0, 0.2359, 0.25], ["Sc", "8f", 0.1296, 0.1888, 0.9563], ["Sc", "8f", 0.2164, 0.351, 0.3147], ["Sn", "8f", 0.088, 0.3062, 0.5979]], "relaxed_in": "r²SCAN", "starting_structure": "a calculated one from the Alexandria database"}, "values": {"magnetic_order": "ferromagnetic", "kind_of_order_is_decided_in_this_method": false, "net_moment_μB_per_formula_unit": 1.97, "magnetisation_T": 0.14, "site_moments_μB": {"Sc1": 0.14, "Sc2": 0.22, "Sc3": 0.34}, "spin_polarisation_at_fermi_level_percent": -28, "with_spin_orbit": {"sizes_of_spin_moments_μB": {"Sc": {"from": 0.15, "to": 0.34}}, "net_spin_moment_μB_per_formula_unit": 2.02}, "without_it_on_the_same_k_points": {"sizes_of_spin_moments_μB": {"Sc": {"from": 0.15, "to": 0.34}}, "net_spin_moment_μB_per_formula_unit": 2.02}, "list_of_orders": [{"order": "parallel spins", "energy_meV_per_magnetic_atom": 0}, {"order": "spins opposed in none of the Sc3–Sc3 pairs at 3.12 Å, none at 3.27 Å, none of the Sc2–Sc2 pairs at 3.61 Å and all at 4.47 Å", "energy_meV_per_magnetic_atom": 1.2}, {"order": "spins opposed in all of the Sc3–Sc3 pairs at 3.12 Å, all at 3.27 Å, all of the Sc2–Sc2 pairs at 3.61 Å and all at 4.47 Å", "energy_meV_per_magnetic_atom": 9.3}]}, "ground_state": {"method": "r²SCAN", "program": "dft", "energy_above_hull_meV_per_atom": 121}, "notes_on_the_results": {"notes": ["By their coarse meshes of k-points, the list's energies can be several meV off.", "The polarisation is averaged over about 0.1 eV, and is negative since it favours the minority spin.", "The magnetic order is undecided, since the lowest states are too close to rank with confidence. One of them has opposed spins and no net moment, and the values are for another. DFT often gives a metal weak moments that the real one lacks, so this one's may not be real.", "This is the lowest state found from 17 collinear starts. The list's distances and energies, per magnetic atom, are from rougher runs with fewer k-points, on the structure relaxed from parallel spins. With the full k-points, and relaxed only where that promised a gain, the best other state lies 0.9 meV per magnetic atom higher. The list leaves out further states, from +10.9 up. The atoms that count as magnetic here are 4/5 of the Sc."]}}